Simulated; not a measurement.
{"formula": "Tl3GeTe3", "space_group": "P-1", "property": "band gap", "method": {"name": "HSE06, without phonons or spin–orbit coupling, but for the values that name the coupling", "program": "dft", "known_error": "In our tests on 150 semiconductors to which it gave 1 to 4 eV, HSE06 missed the measured gap by 0.3 eV on average, and was up to about 1 eV too narrow in ionic ones."}, "notes": ["HSE06's band edges were sought on its k-mesh, at points where the ground state's bands lie at or near their edges, and where its own levels pointed to a narrower gap. So a place that symmetry doesn't fix is usually taken from those bands, and is only rough.", "The change that spin–orbit coupling makes to the gap is from HSE06 made self-consistent with it.", "HSE06's band edges weren't searched for again with the coupling, so its gap with that may really be narrower.", "In our tests on 16 gaps under 4 eV, HSE06 with the coupling was 0.2 eV narrower than measured on average, and it can be 1 eV narrower in an ionic crystal.", "Coordinates of k are in the reciprocal axes of the conventional cell."], "caution": "The crystal's structure or ground state is in some doubt; see the notes after the results.", "structure": {"cell": {"a": 9.477, "b": 9.712, "c": 10.528, "alpha": 89.39, "beta": 83.5, "gamma": 79.01}, "sites": [["Tl", "2i", 0.01, 0.3824, 0.3579], ["Tl", "2i", 0.141, 0.2232, 0.9129], ["Tl", "2i", 0.1843, 0.7155, 0.2374], ["Tl", "2i", 0.3082, 0.8501, 0.8418], ["Tl", "2i", 0.4029, 0.0408, 0.3564], ["Tl", "2i", 0.4023, 0.4343, 0.6547], ["Ge", "2i", 0.0778, 0.9818, 0.5859], ["Ge", "2i", 0.4076, 0.4272, 0.0151], ["Te", "2i", 0.0825, 0.0712, 0.2115], ["Te", "2i", 0.1853, 0.208, 0.594], ["Te", "2i", 0.1841, 0.5627, 0.9163], ["Te", "2i", 0.2858, 0.7701, 0.524], ["Te", "2i", 0.3671, 0.3818, 0.2573], ["Te", "2i", 0.5034, 0.1957, 0.8909]], "relaxed_in": "r²SCAN+rVV10", "starting_structure": "a calculated one from the Materials Project"}, "values": {"band_gap_eV": 1.02, "gap_type": "indirect", "valence_top_at": "near k = (0.14, 0.5, −0.36)", "conduction_bottom_at": "zone-boundary point k = (0, 0.5, −0.5)", "least_direct_gap_eV": 1.06, "least_direct_gap_at": "zone-boundary point k = (0, 0.5, −0.5)", "band_gap_with_spin_orbit_eV": 0.9, "least_direct_gap_with_spin_orbit_eV": 0.93}, "ground_state": {"method": "r²SCAN+rVV10", "program": "dft", "energy_above_hull_meV_per_atom": 0, "band_gap_eV": 0.78, "band_gap_with_spin_orbit_eV": 0.68, "magnetic_order": "none"}, "notes_on_the_results": {"notes": ["At their nearest, the two edges' k-points lie 0.12 Å⁻¹ apart.", "The remaining notes are on the crystal's structure and ground state.", "The ground state's band edges weren't searched for again with spin–orbit coupling, so its gap with that may be too wide."]}, "run_times": {"this_property": ["HSE06 single point with band energies, 2 runs (28 atoms, 6 k-points): 33 s (bands at 2 k-points) and 49 s (bands at 9 k-points) on 32 vCPUs.", "HSE06+SOC single point with band energies (28 atoms, 6 k-points, bands at 2 k-points): 6.1 min on 32 vCPUs (Intel Xeon).", "Together these used 4.0 vCPU-hours."]}}